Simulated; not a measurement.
{"formula": "Sr3Pt2Sn3", "space_group": "C2/m", "property": "Bader charges", "method": {"name": "r²SCAN, with Bader's analysis of the density", "program": "our DFT code", "known_error": "In our tests on over 100 crystals, our DFT code's and VASP's mean charges of an element differed by 0.01 e in the median, and by about 0.3 e at most, in perchlorates, where our DFT code's match a calculation with all the electrons."}, "notes": ["Sites are numbered by element in the order of the structure's list, and are given only where an element's atoms differ by 0.05 e or more.", "A Bader charge is not an oxidation state: in a salt it's usually smaller, and in an alloy it also counts how the atoms share the space.", "Our own script averages the atoms' charges, and gives any maximum of the density on a bond between two like atoms of a non-metal or metalloid to those atoms.", "Electrons between the atoms, as in an electride, count as an atom's unless the density has a maximum there.", "The values leave out spin–orbit coupling."], "structure": {"cell": {"a": 17.539, "b": 4.649, "c": 5.689, "beta": 101.96}, "sites": [["Sr", "2a", 0, 0, 0], ["Sr", "4i", 0.1581, 0, 0.5702], ["Pt", "4i", 0.217, 0, 0.0964], ["Sn", "2d", 0, 0.5, 0.5], ["Sn", "4i", 0.3569, 0, 0.9392]], "relaxed_in": "r²SCAN", "starting_structure": "a calculated one from the Alexandria database"}, "values": {"mean_charges_e": {"Sr": 1.38, "Pt": -1.27, "Sn": -0.53}, "charges_of_unlike_sites_e": {"Sn1": -1.25, "Sn2": -0.17}, "mean_basin_volumes_Å3": {"Sr": 20.5, "Pt": 28.5, "Sn": 36.2}}, "ground_state": {"method": "r²SCAN", "program": "our DFT code", "energy_above_hull_meV_per_atom": 80, "magnetic_order": "none"}, "notes_on_the_results": {"notes": ["The remaining notes are on the crystal's structure and ground state.", "Another structure of this formula, one from Alexandria in space group Cmcm, lies 55 meV per atom below the crystal."]}, "run_times": {"this_property": ["Our DFT code, r²SCAN single point with Bader charges (8 atoms, 405 k-points): 14 s on 16 vCPUs (Intel Xeon)."]}}